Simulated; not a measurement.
{"what": "Modifying a surface, as before an etch: OH replaced by Cl, on a rearranged form of hydroxylated tetragonal SrTiO₃(001), SrO-ended, with OH that bridge two Sr and lattice OH", "coverage": "6 exchanges in the cell, which is 5.0 per nm², or 3/2 for each (1×1) cell of the unreconstructed face (a tetragonal cell, with twice the cubic one's area)", "series": "The coverage changes, through 1, 2, 4, 6 and 8 in the cell.", "method": "Plane-wave PAW DFT in our DFT code, with a smooth cutoff centred on 570 eV, a Γ-centred 2×2 mesh, a dipole correction, and Gaussian smearing of 0.02 eV, extrapolated to zero. Slabs and gases were relaxed in r²SCAN+rVV10. RPBE, rev-vdW-DF2 and HSE06 are single points on the r²SCAN+rVV10 structures and lattice, and of those only rev-vdW-DF2 has dispersion. The cell keeps the untreated lattice, so a modified layer can be strained. Energies have no zero-point, thermal or spin–orbit terms, and none is a barrier. Each slab's energy had a search for lower electronic states, spin-polarised ones included (a lighter one in HSE06). Each gas is the lowest of a few shapes, in each functional's own lowest spin, which needn't be the measured ground state.", "starting_surface": "Sr₂₄Ti₁₆H₁₆O₆₄, over 121.1 Å². The slab was cut from the bulk crystal, with 5 planes, of which the lowest 2 are held. Water was split on it, at places that were sought with the learned potential PET-MAD and ranked in r²SCAN+rVV10. Its back has the same ending, which is held too. This slab is the plain cut of the crystal's low-temperature form, and leaves out any reconstruction of the real face. Its octahedra have turned to tilt mainly about an axis in the plane, unlike the bare slab's. Its indices are the cubic cell's. All that, and any count in its name, describes the surface as it was first made. A further search with nothing added, on learned potentials and then in DFT, found a rearranged form, which is the start here. Its energy against the first, in eV a cell, is -0.54 in r²SCAN+rVV10, -0.67 in RPBE and -0.52 in rev-vdW-DF2. Back bonds broken: none. New ones: none. A real surface needn't have this form.", "search": "Basin hopping with short anneals, on the learned potentials PET-MAD-XS and PET-MAD-S (1.6), which have no spin, tried 8,098 structures, with the added atoms on the surface, in its bonds and beneath it. From the lowest, 200 more were tried on another learned potential. The lowest from a search that began on the surface as it was first made was a start and a candidate too. The lowest structures with other added elements were also tried here, first on a learned potential. The surface's own atoms could move, but none was added or lost beyond the exchange, which fixes only the net composition. A structure didn't count if a molecule had come off (but for a hydride that hydrogen bonds hold), if two like added atoms had bonded, if one lay among the held atoms, or if it stood over 6 Å above the starting top. DFT calculated 22 of them and relaxed 19, with PET-MAD-S choosing the optimiser's steps. The lowest in this cell needn't be the real surface's form, nor one that it can reach.", "known_errors": "This surface's values haven't been checked against measurements. On elemental metals, r²SCAN+rVV10 overbound 14 measured adatoms by a mean 12% of their bonds (0.41 eV), and RPBE erred by 5%. Against nine measured enthalpies of reactions among main-group gases, the bare electronic energies were off by a mean 2% (0.16 eV) in r²SCAN+rVV10, 8% in RPBE, 5% in rev-vdW-DF2 and 2% in HSE06. Against four of tungsten's fluorides, which also lack spin–orbit coupling, r²SCAN+rVV10 overbound by a mean 7% (0.9 eV). Removal energies haven't been checked against measurements, and aren't etch rates. They can jump by several eV between coverages, with how well the hole heals. Of about 1,600 whose remaining atoms another calculation also reached, a fifth were over 10% lower with the rest in its lowest known form. RPBE's removal energies can be far below the others'. In one test each on Si, TiN and HfO₂, relaxing the slabs in RPBE at its own volume raised them by 1, 5 and 19% (up to 0.65 eV), which closed under a fifth of that difference. A second search, twice as hard and from another seed, ended over 0.05 eV a cell above or below the first in 3 of 78 plain overlayers, and in 33 of 76 rebuilt layers. Those 33 differed by a median 3% of the mean reaction energy (0.04 eV), and four by over 10%. On the same structures and one k-point, VASP differed from our DFT code by a mean 0.7% in both 173 reaction energies (0.01 eV) and 100 removal energies (0.03 eV). Lower structures can still have been missed. A rebuilt layer's shift of levels depends on the structure that its search ended in, which all the methods share. In 76 such layers a second search moved it by a mean 22% (0.24 eV) in r²SCAN+rVV10, and by up to 2 eV, with a change of sign. It moved 78 plain overlayers' shifts by a mean 4%, and seven of those by 0.05 to 0.5 eV.", "lowest_structure_in_r²SCAN+rVV10": "Back bonds broken in the cell, besides those of the atoms that were exchanged: 5 (1 of them to the starting surface's bridging OH, NHₓ or F). Added atoms that lie beneath a neighbour: 1. Atoms other than H, N, O, S and halogens that lie over 1.2 Å from the starting places that they best match: 1 Sr (up to 2.2 Å; 1 lifted by over 1.5 Å, and at most 1.9). New bonds among the surface's own atoms: 2 Sr–O. These changes count from the rearranged start. Of the back bonds of the surface as it was first made it breaks fewer (4), so some may only undo that rearrangement. New bonds to the starting surface's terminal groups aren't counted, though those can take part. Formed, and still on the surface: 1 H₂O (1 bonded to an atom of the surface).", "reaction_energies_eV (negative is downhill)": [{"reaction": "OH(surface) + HCl(g) → Cl(surface) + H₂O(g)", "mean_from_the_starting_surface": {"r²SCAN+rVV10": -0.78, "RPBE": -0.85, "rev-vdW-DF2": -0.73, "HSE06": -0.82}, "methods_on_its_sign": "they agree", "mean_from_4_to_6_in_the_cell": {"r²SCAN+rVV10": -0.41, "RPBE": -0.76, "rev-vdW-DF2": -0.44, "HSE06": -0.49}}, {"reaction": "OH(surface) + 1/2 Cl₂(g) → Cl(surface) + 1/2 O₂(g) + 1/2 H₂(g)", "mean_from_the_starting_surface": {"r²SCAN+rVV10": 0.74, "RPBE": 0.6, "rev-vdW-DF2": 0.83, "HSE06": 0.82}, "methods_on_its_sign": "they agree"}], "taking_off_an_atom": {"about": "The energy to take one atom of the surface into the gas, alone or with ligands from within 5 Å. PET-MAD-S ranked up to 12 unlike atoms that have enough within that reach, mostly with only their own and the nearest others, and DFT relaxed what the easiest of those left behind. That had no further search, so each value is an upper bound on its reaction's energy in this cell. A lone atom was taken from a modified site. Bonds and moves are net changes, since a like atom can drop into the hole. Only these products were tried.", "from_this_surface": [{"leaves_as": "SrCl₂(g)", "its_unpaired_electrons_in_r²SCAN+rVV10": 0, "energy_eV": {"r²SCAN+rVV10": 3.95, "RPBE": 2.57, "rev-vdW-DF2": 3.67, "HSE06": 3.18}, "methods_on_the_sign": "they agree", "bonds_cut": {"Sr–Cl": 4, "Sr–O": 1}, "net_bonds_gained_by_the_rest": {"Sr–O": 1}, "its_ligands": "It had 2 of its 2 ligands already.", "atoms_tried": 8, "largest_move_of_the_rest_Å": 1.25}]}, "the_modified_layer": {"about": "All in r²SCAN+rVV10, as means over each group. For the surface's own atoms, two numbers are the values before and after the modification. Bonds are judged by distance. A back bond joins two of the starting surface's atoms, other than H and terminal groups, and counts as broken once it's 25% longer or another atom has gone into it. ICOHP (more negative for a stronger covalent bond, and not a bond energy) and the bond order ICOBI come from our DFT code's own, still provisional projection, and compare only between bonds of the same elements. Bader's charges are left out where their basins are in doubt. Löwdin's depend on the projection, and show only trends. An H on an anion can lie near enough to Sr to count as bonded to it, here and in the removals, which is only a contact.", "added_atoms": [{"atoms": "2 Cl, bonded to 2 Sr", "height_over_those_Å": 1.67, "Bader_charge_e": -0.82, "Löwdin_charge_e": -0.73, "Cl–Sr": {"length_Å": 2.861, "range_Å": [2.78, 2.95], "ICOHP_eV": -1.18, "ICOBI": 0.17}}, {"atoms": "2 Cl, bonded to 4 Sr and 1 Ti", "height_over_those_Å": 1.26, "Bader_charge_e": -0.82, "Löwdin_charge_e": -0.67, "Cl–Ti": {"length_Å": 2.947, "range_Å": [2.89, 3.0], "ICOHP_eV": -0.96, "ICOBI": 0.15}, "Cl–Sr": {"length_Å": 3.064, "range_Å": [3.0, 3.2], "ICOHP_eV": -0.71, "ICOBI": 0.09}}, {"atoms": "1 Cl, bonded to 3 Sr", "height_over_those_Å": 1.78, "Bader_charge_e": -0.83, "Löwdin_charge_e": -0.74, "Cl–Sr": {"length_Å": 3.0, "range_Å": [2.91, 3.13], "ICOHP_eV": -0.92, "ICOBI": 0.14}}, {"atoms": "1 Cl, bonded to 4 Sr and 1 Ti, with at least one of those over 0.6 Å above it", "height_over_those_Å": 1.01, "Bader_charge_e": -0.83, "Löwdin_charge_e": -0.68, "Cl–Ti": {"length_Å": 2.981, "ICOHP_eV": -0.88, "ICOBI": 0.13}, "Cl–Sr": {"length_Å": 3.07, "range_Å": [2.96, 3.16], "ICOHP_eV": -0.7, "ICOBI": 0.09}}], "lowest_and_highest_added_atom_over_the_starting_top_Å": [-1.76, 0.15], "mean_distance_to_the_nearest_like_added_atom_Å": {"Cl": 3.92}, "the_surface's_atoms": [{"atoms": "6 Sr, bonded to 2 Cl of the added atoms", "rise_Å": 0.01, "Bader_charge_e": [1.63, 1.62], "change_of_Löwdin_charge_e": -0.03, "back_bonds_an_atom": {"before": 6.0, "kept": 4.3, "lost_in_the_exchange": 1.7, "new": {"O": 1.7}}, "kept_back_bonds": {"to": "O", "length_Å": [2.626, 2.647], "ICOHP_eV": [-0.69, -0.66], "ICOBI": [0.088, 0.082]}}, {"atoms": "1 Sr, bonded to 3 Cl of the added atoms", "rise_Å": 0.27, "Bader_charge_e": [1.63, 1.64], "change_of_Löwdin_charge_e": -0.03, "back_bonds_an_atom": {"before": 6.0, "kept": 4.0, "lost_in_the_exchange": 2.0, "new": {"O": 1.0}}, "kept_back_bonds": {"to": "O", "length_Å": [2.632, 2.761], "ICOHP_eV": [-0.66, -0.55], "ICOBI": [0.084, 0.071]}}, {"atoms": "1 lifted Sr, bonded to 4 Cl of the added atoms", "rise_Å": 1.88, "Bader_charge_e": [1.63, 1.64], "change_of_Löwdin_charge_e": -0.04, "back_bonds_an_atom": {"before": 6.0, "kept": 1.0, "broken": 5.0}, "kept_back_bonds": {"to": "O", "length_Å": [2.532, 2.416], "ICOHP_eV": [-0.95, -1.13], "ICOBI": [0.126, 0.152]}}, {"atoms": "3 Ti, bonded to 1 Cl of the added atoms", "rise_Å": -0.05, "Bader_charge_e": [2.33, 2.27], "change_of_Löwdin_charge_e": -0.05, "back_bonds_an_atom": {"before": 6.0, "kept": 5.0, "lost_in_the_exchange": 1.0}, "kept_back_bonds": {"to": "O", "length_Å": [1.93, 1.913], "ICOHP_eV": [-4.83, -5.09], "ICOBI": [0.715, 0.776]}}], "broken_back_bonds_in_the_cell": 5}, "levels_eV": {"about": "The edges are the highest filled and lowest empty levels on the mesh, from the vacuum over the top face. The whole slab's are often states of its untreated back, so the upper half's take only levels with a third or more of their weight above about the starting slab's middle, and can jump by 1 eV or more as a level crosses that share. They are a thin slab's, which may be surface states, and aren't the bulk's ionisation energy or electron affinity.", "edges": {"r²SCAN+rVV10": {"before": {"whole_slab": [-4.96, -2.39], "upper_half": [-4.97, -2.39]}, "after": {"whole_slab": [-6.57, -4.12], "upper_half": [-6.57, -3.95]}}, "HSE06": {"before": {"whole_slab": [-5.65, -1.96], "upper_half": [-5.66, -1.96]}, "after": {"whole_slab": [-7.29, -3.7], "upper_half": [-7.29, -3.52]}}}, "rise_of_the_vacuum_level_over_the_held_atoms'_potential": {"r²SCAN+rVV10": 1.75, "RPBE": 1.7, "rev-vdW-DF2": 1.69, "HSE06": 1.77}}, "other_structures": {"others_that_r²SCAN+rVV10_relaxed_to_within_0.01_to_0.2_eV_a_cell": 4, "some_with_other_sites_or_bonds (which needn't be the next lowest)": [{"r²SCAN+rVV10_energy_above_this_one_eV_a_cell": 0.25, "added_atoms": "2 Cl bonded to 3 Sr; 1 Cl bonded to 1 Sr; 1 Cl bonded to 2 Sr; 1 Cl bonded to 3 Sr and 1 Ti; 1 Cl bonded to 4 Sr and 1 Ti. Broken bonds of the surface's own: 4. New ones: 1."}, {"r²SCAN+rVV10_energy_above_this_one_eV_a_cell": 0.38, "added_atoms": "3 Cl bonded to 2 Sr; 3 Cl bonded to 4 Sr and 1 Ti. Broken bonds of the surface's own: 0."}]}, "structure": {"about": "Relaxed in r²SCAN+rVV10, in Cartesian Å, and without its 68 deepest atoms.", "cell": [[11.005, 0.0, 0.0], [0.0, 11.005, 0.0], [0.0, 0.0, 32.0]], "added": ["Cl 5.26 2.34 15.04", "Cl 3.56 9.46 14.90", "Cl 1.19 3.51 14.78", "Cl 8.26 8.26 13.31", "Cl 0.07 0.07 13.27", "Cl 5.43 5.65 13.13"], "others": ["H 1.22 6.70 15.29", "H 2.18 7.77 14.68", "O 1.52 7.08 14.46", "Sr 2.89 1.17 14.18", "Sr 2.50 5.33 12.60", "Sr 5.17 8.62 12.57", "Sr 0.20 8.16 12.34", "O 8.35 2.74 12.33", "O 5.53 0.15 12.32", "O 2.94 2.70 12.31", "O 10.90 5.57 12.31", "Sr 8.15 0.13 12.26", "Sr 5.52 2.73 12.24", "Sr 10.94 2.84 12.24", "O 2.81 7.88 12.23", "Sr 8.33 5.45 12.22", "O 9.63 9.63 10.71", "O 6.92 9.64 10.62", "O 6.90 4.19 10.60", "O 6.91 6.91 10.59", "O 1.39 4.14 10.56", "O 1.32 9.58 10.55", "Ti 5.42 0.02 10.52", "Ti 2.77 8.24 10.49", "Ti 8.24 2.76 10.48", "Ti 2.74 2.69 10.48", "Ti 0.03 5.52 10.46", "O 4.19 4.18 10.45", "O 1.30 1.39 10.42", "O 9.63 1.32 10.40", "O 4.17 9.59 10.39", "O 9.59 6.91 10.37", "O 6.88 1.40 10.35", "O 9.64 4.12 10.33", "Ti 8.20 8.30 10.31", "Ti 0.05 10.94 10.29", "O 1.34 6.87 10.27", "Ti 5.48 5.53 10.25", "O 4.17 1.41 10.17", "O 4.18 6.88 10.14"]}, "run_times": ["r²SCAN+rVV10 relaxation of the starting surface in our DFT code, with other functionals' single points, 2 runs (120 atoms): 995 to 2,414 s each on 16 vCPUs (Intel Xeon).", "r²SCAN+rVV10 relaxations of a gas in our DFT code, with other functionals' single points, 6 runs (2 to 3 atoms): 29 to 800 s each on 8 vCPUs (AMD EPYC).", "relaxations with the treatment undone, on the learned potential PET-MAD-S (1.6): 144 s on 16 vCPUs (AMD EPYC).", "HSE06 single points in our DFT code, from r²SCAN+rVV10's states, 2 runs (114 to 120 atoms): 66 to 95 s each on one H100.", "basin hopping on the learned potentials PET-MAD-XS and PET-MAD-S (1.6), 3 runs (114 atoms): 1,449 to 1,698 s each on 16 vCPUs (Intel Xeon).", "random changes to structures, with no calculation: 8 s on 4 vCPUs (AMD EPYC).", "relaxations with a learned potential, and not DFT, 3 runs (114 atoms): 3 to 18 s each on one shared H100.", "r²SCAN+rVV10 relaxations of a coverage's candidates in our DFT code, with other functionals' single points (114 atoms): 4,122 s on 16 vCPUs (AMD EPYC).", "r²SCAN+rVV10 relaxations of the surfaces that products leave behind, in our DFT code, with other functionals' single points (111 atoms): 2,097 s on 16 vCPUs (Intel Xeon)."]}